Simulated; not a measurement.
{"formula": "RbK2MgCl5", "space_group": "Immm", "property": "orbital make-up of the electronic states", "method": {"name": "r²SCAN+rVV10, with Löwdin's projections of the states", "program": "our DFT code", "known_error": "In our tests on 61 crystals, our DFT code and VASP agreed within 0.05 eV on a centre and 1 point on a share nine times in ten, but another choice of orbitals often changes a share by 10 to 60% of itself, and typically moves a centre by 0.1 eV, or by 0.3 for an early metal's d and 0.7 for a metal's p."}, "notes": ["Our DFT code projects the states on free atoms' orbitals, made orthogonal by Löwdin's method, and our own script averages over energy, so counts and shares are approximate.", "A shell's centre is the mean energy of the middle 80% of its filled states, over all its element's atoms, and its marks are the means around their 10% and 90% points. Its count includes its share of the bonds, so a formally empty shell has one too.", "Energies are from the valence-band top, and states are counted down to −17 eV. A shell may have gaps between its marks, so its centre is a mean and needn't be a level. Weight in a distant band can pull a mark far out, and the centre too.", "The shares of the highest filled and the lowest empty state are means over any states that are degenerate with them. Those within 0.3 eV can differ, since a flatter band nearby can outweigh that state.", "These states are calculated without spin–orbit coupling, which would split Rb 4p.", "The remaining notes are on the crystal's structure and ground state.", "The gap of a halide in r²SCAN+rVV10 is typically 25 to 35% too narrow, by our tests."], "caution": "Some of these results are doubtful; see the notes after them.", "values": {"filled_shells": {"Rb 4p": {"electrons_per_atom": 6.0, "centre_eV": -8.74, "lower_mark_eV": -8.8, "upper_mark_eV": -8.7}, "K 3p": {"electrons_per_atom": 6.0, "centre_eV": -11.32, "lower_mark_eV": -11.4, "upper_mark_eV": -11.2}, "Cl 3p": {"electrons_per_atom": 5.8, "centre_eV": -1.12, "lower_mark_eV": -2.5, "upper_mark_eV": -0.3}}, "shares_within_0.3_eV_of_the_valence_band_top_percent": {"Cl 3p": 99, "the rest": 1}, "shares_within_0.3_eV_of_the_conduction_band_bottom_percent": {"Cl 3p": 2, "the rest": 98}, "shares_of_the_highest_filled_state_percent": {"Cl 3p": 99, "the rest": 1}, "shares_of_the_lowest_empty_state_percent": {"the rest": 100}}, "structure": {"cell": {"a": 4.833, "b": 7.239, "c": 14.57}, "sites": [["Rb", "2a", 0, 0, 0], ["K", "4j", 0.5, 0, 0.2913], ["Mg", "2c", 0.5, 0.5, 0], ["Cl", "2d", 0.5, 0, 0.5], ["Cl", "8l", 0, 0.2428, 0.3758]], "relaxed_in": "r²SCAN+rVV10", "starting_structure": "a calculated one from the Alexandria database"}, "ground_state": {"method": "r²SCAN+rVV10", "program": "our DFT code", "energy_above_hull_meV_per_atom": 16, "magnetic_order": "none"}, "notes_on_the_results": {"notes": ["The highest energy at which Rb 4p holds most of the states is −8.66 eV, and the next band begins 4.90 eV above that. The highest energy at which K 3p holds most of the states is −11.21 eV, and the next band begins 2.40 eV above that.", "The rest of the states lies in shells that aren't named, such as most elements' outer s, or in no orbital, as between the atoms. At the conduction-band bottom it is so large that the named shells are a poor description. Most metals' empty p shells aren't projected on, so their neighbours' counts and shares take in part of that weight."]}, "run_times": {"this_property": ["Our DFT code, r²SCAN+rVV10 single point with density of states (9 atoms, 6×6×6 k-mesh, 12×12×12 k-mesh for the density of states): 32 s on 16 vCPUs (Intel Xeon)."]}}